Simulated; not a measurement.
{"formula": "Sr2AlNbO6", "space_group": "Fm-3m", "property": "point defect", "of": {"defect": "Al on Nb's site"}, "method": {"name": "HSE06 supercell at one k-point, with the atoms held where r²SCAN left them after a search in PBEsol, and corrected for its size", "program": "VASP 6.6.1, with our DFT code for the band gap and the permittivities, and pydefect 0.10.1 for the correction", "known_error": "This sort of defect wasn't checked systematically, but donors' levels deeper than 0.1 eV were 0.3 eV from measured ones on average, and anion vacancies' 0.5 eV; it binds localised holes less deeply than our study in r²SCAN, by up to 2 eV in the widest gaps."}, "notes": ["This Al has no valence electron left to give once the defect's charge is −2, so at 0 the further holes are on the host's atoms. Only the nearest neighbours are listed, so longer bonds may be left out.", "In such a compound of Nb, HSE06's gap may be too wide as well as too narrow, and the levels' depths err with it.", "The remaining notes are on the crystal's structure and ground state.", "In a wide-gap oxide of Ti, V, Nb, Ta, Mo or W, the gap in r²SCAN is typically 0 to 15% below the measured edge of absorption, by our tests."], "caution": "Some of these results are doubtful; see the notes after them.", "values": {"host_band_gap_eV": 4.51, "stable_charges": null, "transition_levels": [{"charges": "+1/0", "above_valence_band_eV": null, "below_conduction_band_eV": null}, {"charges": "0/-2", "above_valence_band_eV": null, "below_conduction_band_eV": null}]}, "structure": {"cell": {"a": 7.788}, "sites": [["Sr", "8c", 0.25, 0.25, 0.25], ["Al", "4a", 0, 0, 0], ["Nb", "4b", 0.5, 0.5, 0.5], ["O", "24e", 0.2455, 0, 0]], "relaxed_in": "r²SCAN", "starting_structure": "a calculated one from the Materials Cloud three-dimensional crystals database, as copied in the data set Massive Atomic Diversity"}, "ground_state": {"method": "r²SCAN", "program": "our DFT code", "energy_above_hull_meV_per_atom": 0, "magnetic_order": "none"}, "notes_on_the_results": {"notes": ["Charges from +2 to −2 were calculated, in a supercell of 60 atoms whose images lie 9.5 Å apart. There, at one mean-value k-point, away from Γ, VASP relaxed 17 defect structures with PBEsol, and then, with r²SCAN, the best at each charge that the defect held. A relaxation stops, often at its first step in the second functional, once it is predicted to gain under 4 meV more in the first or 8 meV in the second, and that gain is counted. One that runs out of steps may have up to 50 meV left. The size correction (after Kumagai and Oba) uses a static permittivity of 26.", "VASP then ran HSE06 on five of the defect's structures and on the perfect cell, with the atoms held. Those are the states that were stable in r²SCAN or might become so, and the hybrid hasn't tested any other charge. The valence-band top is the perfect cell's highest level, moved by r²SCAN's step from its k-point to the true top, and the gap of 4.5 eV is HSE06's by our DFT code.", "The study in r²SCAN has these doubts. The closed shell at a charge of 0 came out unstable beside a stable open one, from whose structure it wasn't started. So a lower form or spin of it may have been missed, and its energy and levels aren't settled. By this method a hole also traps itself in the perfect crystal, by perhaps 0.22 eV, so no more than the rest of its depth binds it to the defect. The hybrid ran only on its structures, so a level beside a charge of 0 isn't settled here either.", "As the Fermi level rises through the gap, the defect's charge seems to go from +1 to 0, then −2. (+1/0) isn't settled, and came out 0.45 eV above the valence-band top and 4.07 eV below the conduction-band bottom. (0/−2) isn't settled, and came out 0.88 eV above the valence-band top and 3.64 eV below the conduction-band bottom. It takes more than one electron at once, but there the charge −1 lies 0.05 eV higher, so near that a negative U isn't shown.", "Counting from the valence-band top, the study from r²SCAN's energies, in the same gap, has (+1/−1) unsettled at 0.64 eV; (−1/−2) at 1.23 eV. That study's energy at a charge of −1 isn't plain r²SCAN's, whose self-interaction tends to spread a carrier. The trapped hole's energy is taken from its orbital, as calculated in the same structure without that carrier. Not all of that study's levels are settled.", "At a charge of −2, it has 6 O at 1.95 Å, where Nb had 6 O at 1.98 Å. At a charge of 0, it has 6 O at 1.80 to 1.98 Å, where Nb had 6 O at 1.98 Å, and lies 0.3 Å off the site, and two O have formed a bond of 1.56 Å. At a charge of +1, with one unpaired electron and 62% of the atoms' spin on three O, it has 6 O at 1.79 to 1.96 Å, where Nb had 6 O at 1.98 Å, and lies 0.3 Å off the site, and 2 O atoms have moved 0.6 to 0.7 Å off their sites, and two O have formed a bond of 1.54 Å.", "At a charge of 0, HSE06 leaves a force of 0.7 eV/Å, net of any in the perfect cell, on an atom, so that state might gain up to some tenths of an eV by relaxing. With self-interaction taken out, the study in r²SCAN traps a hole 1.23 eV from the valence-band top, at a charge of −1. Methods can differ by half an eV or more on such a carrier, even on one structure."]}, "run_times": {"this_property": ["Our DFT code, r²SCAN single point (10 atoms, 4×4×4 k-mesh): 4 s on 4 vCPUs (Intel Xeon 6975P-C).", "Our DFT code, HSE06 single point (10 atoms, 4×4×4 k-mesh): 8 s on 16 vCPUs (Intel Xeon).", "Our DFT code, r²SCAN single point with band energies (10 atoms, 6×6×6 k-mesh, bands at 4 k-points): 6 s on 4 vCPUs (Intel Xeon 6975P-C).", "Our DFT code, r²SCAN DFPT Γ-point phonons, permittivity and Born charges with their ground state (10 atoms, 4×4×4 k-mesh, further k-points of its own for the field's response): 24 s on 4 vCPUs (AMD EPYC).", "pydefect, finite-size charge corrections, 26 runs: 1 to 3 s each on 4 vCPUs (AMD EPYC), summing to 53 s.", "Its runs, timed or not, include those on the perfect crystal, and the semilocal search for the defect's structures."]}}